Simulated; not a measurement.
{"title": "Selective deposition: a molecule's loss from a full layer of HexSH [hexanethiol] on amorphous Al₂O₃ with 7.2 OH per nm², by H₂ [hydrogen]", "notation": "A star marks what is bound to the surface. Where an atom or a bond is called the face's, it may be the layer's.", "scope": "Only a few sorts of loss were searched, and “the by-product” is whatever leaves the layer. No other isomer of what leaves was searched.", "series": [{"series": "Selective deposition: a molecule's loss from a layer of HexSH [hexanethiol] on each surface, by H₂ [hydrogen]", "what_changes": "the surface"}, {"series": "Selective deposition: a molecule's loss from a layer of each inhibitor on amorphous Al₂O₃ with 7.2 OH per nm², by H₂ [hydrogen]", "what_changes": "the inhibitor"}, {"series": "Selective deposition: a molecule's loss from a layer of HexSH [hexanethiol] on amorphous Al₂O₃ with 7.2 OH per nm², by each co-reactant", "what_changes": "the co-reactant"}], "method": {"slab": "The slab was cut from a glass that the learned potential PET-MAD-S 1.6 quenched from the melt, and that r²SCAN+rVV10 relaxed to zero stress. Its lower part is held, and carries three split water molecules. That potential placed the water, and annealed the slab, and r²SCAN+rVV10 then chose among several forms. It carries a layer of C₆H₁₃S from HexSH, held by S–Al bonds, in place of some of the face's OH (HexSH + OH* → C₆H₁₃S* + H₂O), with 5 in the cell, or 4.5 per nm². Learned potentials proposed that packing, and it's full by our own criterion. For each sort of loss up to three molecules were tried, from the half that the potential finds better held (or the nearest pairs, for a disulfide), and the easiest is given. A weaker one may go sooner, and the last ones later. For this record DFT relaxed all but the 52 held atoms of the slab's 201 (Al₃₆C₃₀H₇₄S₅O₅₆), in a periodic cell of 10.36 by 10.70 Å at 90° (1.11 nm²) that is 35 Å high.", "dft": "Plane-wave PAW DFT, with a cutoff of 540 eV (around which the plane waves fade out), the Γ point alone, Gaussian smearing of 0.01 eV and a dipole correction. Each gas is one molecule in a box, at the same cutoff. Structures were converged on r²SCAN+rVV10's own forces, to 0.03 eV/Å unless a doubt says otherwise, by our optimiser, in which a learned potential only chooses the next point. Each energy is then a single point with a search for lower electronic states, magnetic ones included. The values in HSE06-D3(BJ), optB88-vdW, rev-vdW-DF2 and ωB97M-V are such single points on r²SCAN+rVV10's structures, and not those methods' own minima or saddles.", "search_for_poses": "The bound state is the lowest unreacted one that the searches for reactions met, so only places near the reacting sites were tried.", "search_for_reactions": "The sorts of reaction were chosen by rule, from the molecule's groups and the face's sites. Each was searched with the potential PET-MAD (PET-MAD-S 1.6, learned from r²SCAN without spin), with D3(BJ) added, from many docked starts at a few sites of each kind, by climbing from half-made bonds and by driving them. DFT followed the likeliest paths of the likeliest sorts, going by their tops and by how firmly their products are held. A product is its own path's, where one was joined, and a lower one may lie at another site. A saddle has a negative curvature in DFT, and was followed down on both sides. No barrier was searched for between the gas, the bound state and a path's own start. A lower path, or another reaction altogether, may exist.", "warnings": "The optimiser's points go through the program's interface for dynamics, which can warn of a trajectory's energy whenever the search jumps to an unrelated structure. A real change of electronic state at a given structure shows against its single point, and is then listed as a doubt.", "states": "All of these are r²SCAN+rVV10's, unless a key names another method. An atom's number is its place in the cell, and a bonded neighbour is any atom within about 1.3 times the sum of the covalent radii, which at a saddle can be a mere contact. An imaginary wavenumber is from DFT's curvature along a direction that the optimiser's model gave, so its size is a lower limit. A slab's gap and edges are those of the whole thin slab at its k-points, surface states and underside included, so they aren't the material's own. The dipole is the whole cell's, and is positive where its positive end is on top. Lists of vibrations hold the other atoms still, and so can give a smaller imaginary one. Positions are those of the molecule and the atoms that hold it, with the vacuum along +z."}, "known_errors": ["This method's transition states missed our check against measurements: r²SCAN+rVV10 put 18 of 19, mostly of small molecules on silicon and metals, lower against the gas than experiments do, and was off by 0.38 eV on average (76% of their mean size, or 3.7 decades in a rate at 250 °C), and rev-vdW-DF2 by 0.30 eV (59%). A second check judged r²SCAN+rVV10's mean errors by pass marks that we fixed beforehand. Its measurements are mostly of small molecules, and its desorptions mostly of weakly bound ones, near 200 K. The 55 free-energy barriers to desorption from metals were 22% off, mostly too high, which passes, but is no better than guessing one value for all (rev-vdW-DF2 was 30% off, mostly too low, and misses). Without Au and Ag r²SCAN+rVV10's error is 32%, which would miss. The 31 on bare oxides and graphite were 18% off, which passes (rev-vdW-DF2 was 29% off, and misses). The 20 prefactors of desorption were 1.5 decades off, mostly too high, which only just passes, but is no better than guessing one value for all. The 16 free-energy barriers to a first reaction on metals were 26% off, mostly too low, which misses (rev-vdW-DF2 was 26% off, mostly too low, and misses). The 14 free-energy barriers to a layer's decomposition on metals were 51% off, mostly too high, which misses, and is no better than guessing one value for all (rev-vdW-DF2 was 50% off, and misses). The worst was four times too high, in a perfect layer that left its fragments no free site, and 3 more layers gave no value. The 10 chances that a precursor reacts at a collision were 4.2 decades off, too high in 8, which misses, and is no better than guessing one value for all (rev-vdW-DF2 was 4.0 decades off, too high in 8, and misses). About half of those references are our estimates from the dose that saturates a face, whereas the calculation is for its best site. The 12 chances that H₂ or CH₄ reacts at a collision with a metal were 1.6 decades off, too high in 12, which passes (rev-vdW-DF2 was 1.0 decades off, too high in 10, and passes). The 43 full layers' densities were 27% off, which misses. On metals the outcome was right for 42 of 43 molecules that react on heating, and 18 of 27 that leave whole, which misses. Another 5 of its slowest cases hadn't ended. No rate was checked for a precursor of Mo, Ru or Hf, on a native oxide, or for any precursor on a layer.", "Outside the rates, energies are electronic ones, extrapolated to no smearing, with no zero-point, thermal or entropy terms and no spin–orbit coupling. They hold for this slab and coverage, and the slab's size wasn't varied for this case.", "The layer is one small, perfect patch, and its neighbours' rearranging adds noise to every energy. A molecule beside a gap, a step or an earlier loss may go much sooner. One that has made further bonds to the face or to its neighbours, which this layer leaves out, may go much later.", "These are calculated steps on ideal slabs, and no forecast of whether or where a film grows, even where the methods agree. A rule that we built on such steps called 22 of 50 published cases of selective deposition rightly (44%), where always saying “no selectivity” gets 25.", "The Al₂O₃ slab isn't in its lowest form. The values here count from the slab as it was prepared, unless they say otherwise."], "doubts": ["This is one patch of 1.1 nm² of one glass, whose sites differ from each other and from other patches'."], "reactions": [{"sort": "the group's replacement by the co-reactant", "equation": "C₆H₁₃S* + H₂ → HexSH + H*", "outcome": "DFT joined no sound path from the reactants to the product. A further search near the proposed top found a saddle.", "values": [{"quantity": "energy of the highest saddle, from the reactants apart", "eV": {"r²SCAN+rVV10": 1.71, "HSE06-D3(BJ)": 1.73, "optB88-vdW": 1.78, "rev-vdW-DF2": 1.73, "ωB97M-V": 1.91}, "agreement": "The slab's 5 methods with dispersion agree on the sign, and span 0.20 eV, or 12% of r²SCAN+rVV10's value."}, {"quantity": "reaction energy with the by-product in the gas, from the reactants apart", "eV": {"r²SCAN+rVV10": 1.43, "HSE06-D3(BJ)": 1.43, "optB88-vdW": 1.58, "rev-vdW-DF2": 1.29, "ωB97M-V": 1.54}, "agreement": "The slab's 5 methods with dispersion agree on the sign, and span 0.29 eV, or 20% of r²SCAN+rVV10's value."}], "states": [{"state": "the saddle", "lengths_Å": {"H203–S168": 1.55, "H202–Al87": 1.76, "H202–H203": 1.11, "S168–Al87": 2.56}, "imaginary_wavenumber_per_cm": 646, "bonded_neighbours_Å": {"Al87": "H202 1.76, H203 1.93, O88 1.77, O71 1.83, O81 1.83, S168 2.56", "S168": "H203 1.55, C167 1.84, Al87 2.56", "H202": "Al87 1.76", "H203": "S168 1.55, Al87 1.93"}, "bader_charges_e": {"Al87": 2.55, "S168": -0.47, "H202": -0.56, "H203": 0.18}, "gap_eV": {"r²SCAN+rVV10": 3.25, "HSE06-D3(BJ)": 3.96}, "dipole_e_Å": -0.13}, {"state": "the surface after the step", "is": "a minimum", "lengths_Å": {"H202–Al75": 1.59}, "bonded_neighbours_Å": {"Al75": "H202 1.59, O88 1.77, O77 1.86, O98 1.88, O79 2.06", "H202": "Al75 1.59"}, "bader_charges_e": {"Al75": 2.52, "H202": -0.76}, "gap_eV": {"r²SCAN+rVV10": 3.45, "HSE06-D3(BJ)": 4.18}, "band_edges_from_the_vacuum_eV": {"r²SCAN+rVV10": {"highest_filled": -5.56, "lowest_empty": -2.11}, "HSE06-D3(BJ)": {"highest_filled": -6.09, "lowest_empty": -1.91}}, "dipole_e_Å": -0.27}], "vibrations_at_its_top": {"method": "r²SCAN+rVV10, harmonic, with imaginary wavenumbers written as negative", "note": "The whole molecule that moves in these is another of the layer's. Of the one that reacts, only the atoms at or beside its changing bonds move.", "moving_atoms": "C6H15AlS2", "zero_point_energy_less_the_reactants_eV": 0.06}, "positions_Å": {"the surface after the step": "O71 8.57 6.59 15.95; Al75 9.45 2.46 15.96; O81 6.07 4.81 14.96; Al87 7.51 5.12 16.01; O88 8.71 3.98 15.44; C167 8.50 4.91 18.85; S168 6.85 4.64 18.07; H202 10.50 2.56 17.15"}}], "rates": {"about": "Rates are by transition-state theory, from each named method's energies on r²SCAN+rVV10's structures, with a value for each temperature. The spread is the range of the methods' logarithms. rev-vdW-DF2 and optB88-vdW are close kin, so their agreement shows little. Gases are ideal, with their translation, rigid rotation, symmetry number and spin. Calculated vibrations are r²SCAN+rVV10's harmonic ones, of the whole molecule and of the surface's light atoms that it engages. A small imaginary one counts as real, and any under 50 cm⁻¹ is raised to that. Every site is taken to cover 0.2 nm², to match the calculated one, to ignore its neighbours and to trap each molecule that strikes it while it's empty. Desorption follows from that by detailed balance. “At once” marks a constant over kT/h, about 10¹³ s⁻¹, where this theory fails and no spread is given. A reaction's rate is how fast an unreacted site is converted for good, if that were its only reaction. A layer's group that leaves as a molecule counts as lost only once it's in the gas. The rate includes the wait for a molecule, so it can't exceed the collisions, and methods that all reach that limit may still differ on the barrier. Tunnelling, other conformers and a weakly bound molecule's free gliding are left out, so the spread isn't the whole error. These are single steps on an ideal face, and not rates of growth.", "celsius": [150, 250, 350, 450], "gas_pressure_Pa": 10, "log10_collisions_with_a_site_per_second": [5.3, 5.2, 5.2, 5.1], "reactions": [{"equation": "C₆H₁₃S* + H₂ → HexSH + H*", "vibrations": "calculated", "log10_chance_that_a_colliding_molecule_reacts_before_it_leaves": {"r²SCAN+rVV10": [-22.7, -18.8, -16.1, -14.2], "rev-vdW-DF2": [-23.0, -19.0, -16.3, -14.3], "optB88-vdW": [-23.6, -19.5, -16.7, -14.7], "HSE06-D3(BJ)": [-23.0, -19.0, -16.3, -14.4], "ωB97M-V": [-25.2, -20.8, -17.8, -15.6], "spread": [2.5, 2.0, 1.7, 1.4]}, "log10_rate_per_site_per_second": {"r²SCAN+rVV10": [-17.5, -13.6, -10.9, -9.0], "rev-vdW-DF2": [-17.7, -13.8, -11.1, -9.2], "optB88-vdW": [-18.4, -14.3, -11.6, -9.6], "HSE06-D3(BJ)": [-17.8, -13.8, -11.2, -9.2], "ωB97M-V": [-19.9, -15.5, -12.6, -10.5], "spread": [2.4, 1.9, 1.7, 1.5]}}]}, "notes_on_the_results": {"doubts": ["No bound state of the whole molecule was found."]}, "run_times": ["r²SCAN+rVV10 relaxation, with the learned potential PET-MAD choosing the steps, 5 runs (182 to 203 atoms): 46 to 69 s each on 16 vCPUs (AMD EPYC).", "r²SCAN+rVV10 single point, with a search for lower electronic states, 6 runs (182 to 203 atoms): 52 to 108 s each on 16 vCPUs (AMD EPYC, Intel Xeon).", "r²SCAN+rVV10 relaxation of a molecule in the DFT code, with the learned potential PET-MAD choosing the steps, 2 runs (2 to 21 atoms): 13 to 65 s each on 8 vCPUs (AMD EPYC, Intel Xeon).", "r²SCAN+rVV10 single point of a molecule in the DFT code, with a search for lower electronic states, 2 runs (2 to 21 atoms): 18 to 66 s each on 8 vCPUs (AMD EPYC, Intel Xeon).", "search for the step's paths with the learned potential PET-MAD and D3(BJ) (203 atoms): 5,006 s on 32 vCPUs (Intel Xeon).", "r²SCAN+rVV10 search for saddles and their ends in the DFT code, with the learned potential PET-MAD choosing the steps (203 atoms): 1,016 s on 16 vCPUs (AMD EPYC).", "search for the lowest product with the learned potential PET-MAD and D3(BJ) (203 atoms): 495 s on 32 vCPUs (Intel Xeon).", "r²SCAN+rVV10 search near a path's top in the DFT code, with the learned potential PET-MAD choosing the steps (203 atoms): 539 s on 16 vCPUs (AMD EPYC).", "rev-vdW-DF2 single point, with a search for lower electronic states, 3 runs (182 to 203 atoms): 54 to 69 s each on 16 vCPUs (AMD EPYC, Intel Xeon).", "optB88-vdW single point, with a search for lower electronic states, 3 runs (182 to 203 atoms): 43 to 78 s each on 16 vCPUs (AMD EPYC, Intel Xeon).", "HSE06-D3(BJ) single point, with a search for lower electronic states, 3 runs (182 to 203 atoms): 15 to 16 s each on one H100.", "ωB97M-V single point, with a search for lower electronic states, 3 runs (182 to 203 atoms): 26 to 34 s each on one H100.", "anneals by molecular dynamics, and relaxations with a learned potential, and not DFT (182 atoms): 24 s on one shared H100.", "rev-vdW-DF2 single point of a molecule in the DFT code, with a search for lower electronic states, 2 runs (2 to 21 atoms): 10 to 50 s each on 8 vCPUs (AMD EPYC, Intel Xeon).", "optB88-vdW single point of a molecule in the DFT code, with a search for lower electronic states, 2 runs (2 to 21 atoms): 10 to 51 s each on 8 vCPUs (AMD EPYC, Intel Xeon).", "HSE06-D3(BJ) single point of a molecule in the DFT code, with a search for lower electronic states (2 atoms): 9 s on 8 vCPUs (AMD EPYC).", "ωB97M-V single point of a molecule in the DFT code, with a search for lower electronic states (2 atoms): 25 s on 8 vCPUs (AMD EPYC).", "HSE06-D3(BJ) single point of a molecule in the DFT code, with a search for lower electronic states (21 atoms): 23 s on 16 vCPUs (AMD EPYC).", "ωB97M-V single point of a molecule in the DFT code, with a search for lower electronic states (21 atoms): 71 s on 16 vCPUs (AMD EPYC).", "r²SCAN+rVV10 force constants by finite differences in the DFT code, 7 runs (182 to 203 atoms): 174 to 1,711 s each on 16 vCPUs (AMD EPYC, Intel Xeon).", "r²SCAN+rVV10 force constants by finite differences in the DFT code, 2 runs (2 to 21 atoms): 25 to 655 s each on 8 vCPUs (AMD EPYC)."]}